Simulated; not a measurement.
{"reaction": "[Pb(H₂O)₆]²⁺ + C₂H₂N₃⁻ ⇌ [Pb(C₂H₂N₃)(H₂O)₄]⁺ + 2 H₂O", "what": "Binding of C₂H₂N₃⁻, to give Pb(II) with 1 × 1,2,4-triazole, at a net charge of +1", "ligand": {"name": "1,2,4-triazole", "as_a_neutral_molecule": "C₂H₃N₃", "SMILES_without_its_movable_protons,_and_with_its_donors_numbered": "c1[n:3]c[n-:1][n:2]1"}, "about": "An equilibrium in water at 25 °C and infinite dilution, of the sort that decides what wet etches, cleans and polishes dissolve and keep in solution. A complex here has one central atom, and is given in its lowest form found, with whatever number of bound waters that has. Ions and ligands are crossed to fill series, so many of these species would really precipitate, polymerise or react further, or form too slowly to be seen, and none of that is considered.", "series": ["Binding of C₂H₂N₃⁻, to give M(II) with 1 × 1,2,4-triazole, at a net charge of +1", "Binding of L, with a charge of −1, to give Pb(II) with 1 × L, at a net charge of +1", "Binding of C₂H₂N₃⁻, to give Pb(II) with n × 1,2,4-triazole, at a net charge of +2 − n"], "method": {"solvent": "There are two models of the water, both inside a continuum. The fuller one gives each solute 12 explicit outer waters, beyond any that are bound to its centre. The other has no outer waters. The continuum has no hydrogen bonds, and hydrates small or highly charged ions too weakly, so without outer waters a reaction that neutralises charge is often too favourable by many powers of ten.", "structures": "The learned potential OrbMol-v2, with a cheap continuum and corrections from DFT, searched the number of bound waters, the donors, the protons' places, the shape and the conformation. The lowest forms were then relaxed in B3LYP-D4 by PySCF, in C-PCM water with SMD's radii, with def2-SVP on H to F, def2-TZVP on heavier atoms (less the main groups' f functions), and diffuse functions on N, chalcogens and halogens. They were ranked by their free energy in ωB97M-V, the main method, less 8 kJ/mol for each bound water, which is our estimate of its gain from outer waters. The lowest was given outer waters, as were any close second and any likely form with one or two more bound waters, which may last only among outer ones. The lowest of those was then taken, by that method and the potential's vibrations, or by DFT's own where those were in doubt. It's used in every method. The model with no outer waters uses the form from which that cluster was begun, which needn't be its own lowest. Except under its clusters, a species is described below as it is with no outer waters.", "outer_waters": "The learned potential searched about 250 arrangements of the outer waters on that form, and B3LYP-D4 relaxed the whole of the likeliest cluster in which the solute keeps its protons and ligands. Its vibrations are from one-sided differences of DFT's forces, less the potential's estimate of their anharmonic error. A solute X has the chemical potential of X(H₂O)₁₂, less that of (H₂O)₁₂ at a twelfth of the liquid's concentration. One minimum so stands for the liquid's many arrangements. Bound waters may come off as it relaxes, which leaves more than 12 outer ones, and those further ones are subtracted at water's own chemical potential. The solute's conformation isn't searched again among the waters, so it may keep an inner hydrogen bond that they would really open. A free ligand, or an ion with only water's ligands, usually has the mean of two or three independent searches. Any CCSD(T) value with outer waters is ωB97M-V's, plus what CCSD(T) changes in the reaction without them, in which each proton is for this counted as H₃O⁺ less H₂O. There is none if a species has another form among the waters.", "free_energies": "All methods share the terms for nuclear motion: a rigid rotor with B3LYP-D4's unscaled harmonic vibrations, from differences of its forces, with Grimme's free-rotor entropy for modes under about 100 cm⁻¹. Small imaginary wavenumbers, which waters' nearly free turns often give, count as real. The terms include the spin's multiplicity and the symmetry number, which for a complex and its clusters is that of its donors on the nearest ideal polyhedron, halved if it's chiral and its ligand isn't. A linear complex has the whole molecule's, if that is larger. Other forms, conformers and orbital degeneracy aren't counted. Solutes are at 1 mol/L, and water is the pure liquid.", "energies": "Final energies are single points by PySCF, in the def2-TZVPD basis with density fitting, in SMD's continuum of water at 25 °C, with SMD18's radii for Br and I and at least 2 Å for each metal. Elements past Kr have def2's scalar-relativistic core potentials, and there is no other relativity, no spin–orbit coupling and no counterpoise correction. The second continuum is C-PCM, with 1.2 times the van der Waals radii (1.32 Å for H, and at least 2.4 Å for metals) and no surface tensions. The values in a vacuum are on the same structures. There most ions with two or more negative charges don't bind their last electrons, which only the basis holds in. CCSD(T) is a composite estimate of its basis limit in a vacuum, with ωB97M-V's solvation energy added: Hartree–Fock in quadruple zeta, MP2's correlation extrapolated from triple and quadruple zeta (both by PySCF), and Psi4's DLPNO-CCSD(T) less its local MP2 in triple zeta, with its normal cut-offs, but for a tight one on pairs and looser ones on triples. The bases are jun-cc-pV(n+d)Z for H, B to F and Al to Cl, cc-pwCVnZ for the d block, and aug-cc-pwCVnZ less its highest diffuse shell for the heavier p block, with core potentials from Cu on. The d block's outer cores and the heavier p block's d shells are correlated, and other cores are frozen. On 14 small reactions of ours, the local approximation was 0.014 eV (0.6% of their mean size) from canonical CCSD(T) on average, and at most 0.04 eV (3%), and bound every complex a little too weakly.", "water": "With outer waters, a water molecule's chemical potential is the step from (H₂O)₁₂ to (H₂O)₁₃, by the means of about 16 searches of each. Without them, it's that of one molecule in the continuum, at 55.34 mol/L.", "properties": "Charges, spins and Wiberg's bond orders are of ωB97M-V's orbitals in SMD, in intrinsic atomic orbitals that are built on the free atoms' Hartree–Fock orbitals. The frontier levels are that calculation's too, where the lowest empty one is often a diffuse state, and the dipole is about the centre of mass.", "tests": "Of 464 species that were searched again with twice the starts, 13 came out over 14 kJ/mol lower with outer waters, which is 2.5 powers of ten in a constant, and 13 as much higher. The largest fall was 25 kJ/mol. Of 925 searches of outer waters on ions that had several, 1 ended over 25 kJ/mol above their middle one, or the lower of two. Such a stray is left out, but wouldn't be noticed in a complex with a ligand, which nearly always has only one. In 189 reactions with no outer waters, ωB97M-V/def2-QZVPPD was 2.9 kJ/mol from the main method on average (4.2% of their free energies' mean size). In 189 reactions with no outer waters, ωB97M-V by Psi4 was 0.9 kJ/mol from the main method on average (1.3% of their free energies' mean size).", "runs": "The runs below include those on rival forms, whose warnings needn't apply to the forms that are used."}, "results": [{"model": "with 12 outer waters", "equation": "[Pb(H₂O)₆]²⁺ + C₂H₂N₃⁻ ⇌ [Pb(C₂H₂N₃)(H₂O)₄]⁺ + 2 H₂O", "known_error": "Against 553 binding constants that were measured, or follow from measured constants, ωB97M-V's values with 12 outer waters were 2.5 powers of ten off on average (50% of their mean size), with a mean error of +1.8. The other methods' average misses were: PBE0-D3(BJ) 3.3, r²SCAN-D4 2.9, CCSD(T) 2.5 (on 131). Between like-charged cases that differ only in the ion or the ligand, the 2741 changes were off by 67% of their measured mean size, and 92% of the 1754 of a power of ten or more had the right sign. Within one oxidation state, the 2708 changes were off by 67% of their measured mean size, and 92% of the 1736 of a power of ten or more had the right sign. The check of ωB97M-V, whose marks were 2 powers of ten, 50% and 85%, was missed. For the 270 with a ligand that we class, like this one, as binding by one donor, the mean error was +0.3, with a standard deviation of 1.9. For the 137 with this case's charges, the mean error was +1.3, with a standard deviation of 2.0. For the 24 with this ion, the mean error was +0.6, with a standard deviation of 2.6. Too few have this ligand to give an error for those.", "scatter": "Independent searches of one solute's outer waters scatter by about 6 kJ/mol, which here is a standard deviation of about 1.4 in the value.", "log₁₀ K of binding": {"ωB97M-V": 3.6, "PBE0-D3(BJ)": 3.9, "r²SCAN-D4": 3.2}, "agreement": "The 3 methods agree in sign, and span 0.7, or 19% of ωB97M-V's value. They share the structures and the model of the water, whose errors aren't in that spread."}, {"model": "with no outer waters", "equation": "[Pb(H₂O)₆]²⁺ + C₂H₂N₃⁻ ⇌ [Pb(C₂H₂N₃)(H₂O)₃]⁺ + 3 H₂O", "known_error": "Against 553 binding constants that were measured, or follow from measured constants, ωB97M-V's values with no outer waters were 9.3 powers of ten off on average (185% of their mean size), with a mean error of +9.3. The other methods' average misses were: PBE0-D3(BJ) 10.0, r²SCAN-D4 10.1, LC-ωPBE-D3(BJ) 10.4, CCSD(T) 9.1 (on 188). Between like-charged cases that differ only in the ion or the ligand, the 2741 changes were off by 121% of their measured mean size, and 93% of the 1754 of a power of ten or more had the right sign. Within one oxidation state, the 2708 changes were off by 120% of their measured mean size, and 93% of the 1736 of a power of ten or more had the right sign. The check of ωB97M-V, whose marks were 2 powers of ten, 50% and 85%, was missed. For the 270 with a ligand that we class, like this one, as binding by one donor, the mean error was +6.9, with a standard deviation of 5.1. For the 137 with this case's charges, the mean error was +7.7, with a standard deviation of 4.2. For the 24 with this ion, the mean error was +7.2, with a standard deviation of 5.2. Too few have this ligand to give an error for those.", "log₁₀ K of binding": {"ωB97M-V": 9.2, "PBE0-D3(BJ)": 10.9, "r²SCAN-D4": 9.5, "LC-ωPBE-D3(BJ)": 11.6, "CCSD(T)": 10.2}, "agreement": "The 5 methods agree in sign, and span 2.4, or 26% of ωB97M-V's value. They share the structures and the model of the water, whose errors aren't in that spread.", "in_another_continuum": {"ωB97M-V in C-PCM": 10.8}}], "free_energy's_parts_kJ_per_mol": {"ωB97M-V energy in a vacuum": -772.4, "ωB97M-V SMD solvation": 746.1, "B3LYP-D4 nuclear motion, with spin and symmetry": -26.2, "total with no outer waters": -52.5, "ωB97M-V change to the model with outer waters": 32.1, "total with 12 outer waters": -20.4}, "species": [{"species": "[Pb(H₂O)₆]²⁺", "spin": "singlet", "coordination_number": 6, "shape": "distorted pentagonal pyramidal", "bonds_to_the_centre": [{"donor": "H₂O", "B3LYP-D4_lengths_Å": [2.496, 2.624, 2.641, 2.651, 2.682, 2.748], "ωB97M-V_bond_orders": [0.26, 0.2, 0.2, 0.19, 0.18, 0.15]}], "ωB97M-V_charges_e": {"Pb": 1.35, "H₂O, on average": 0.11}, "most_positive_proton": {"on": "O", "ωB97M-V_charge_e": 0.43, "B3LYP-D4_bond_length_Å": 0.972}, "ωB97M-V_levels_eV": {"highest filled": -10.929, "lowest empty": 0.47}, "ωB97M-V_dipole_D": 7.43, "ωB97M-V_SMD_solvation_energy_kJ_per_mol": -942.1, "CCSD_T1_diagnostic": 0.0107, "B3LYP-D4_zero_point_energy_kJ_per_mol": 370.8, "symmetry_number": 5, "searched": {"relaxations by the learned potential": 264, "constitutions ranked by DFT": 13, "forms that DFT began to relax": 8}, "other_forms": [{"form": "[Pb(H₂O)₅]²⁺", "spin": "singlet", "shape": "square pyramidal", "donors": {"H₂O": 5}, "free_energy_above_it_with_no_outer_waters_kJ_per_mol": {"ωB97M-V": -4.6, "PBE0-D3(BJ)": -6.3, "r²SCAN-D4": -2.1, "LC-ωPBE-D3(BJ)": -7.9}}, {"form": "[Pb(H₂O)₄]²⁺", "spin": "singlet", "shape": "seesaw", "donors": {"H₂O": 4}, "free_energy_above_it_with_no_outer_waters_kJ_per_mol": {"ωB97M-V": -4.3, "PBE0-D3(BJ)": -5.6, "r²SCAN-D4": 0.9, "LC-ωPBE-D3(BJ)": -10.1}}, {"form": "[Pb(H₂O)₃]²⁺", "spin": "singlet", "shape": "trigonal pyramidal", "donors": {"H₂O": 3}, "free_energy_above_it_with_no_outer_waters_kJ_per_mol": {"ωB97M-V": -1.7, "PBE0-D3(BJ)": -2.8, "r²SCAN-D4": 7.3, "LC-ωPBE-D3(BJ)": -9.8}}], "forms_compared_with_outer_waters": {"about": "Each is from its own search, and as DFT left it. Their free energies are by ωB97M-V and the learned potential's vibrations, and are unsure by about 10 kJ/mol. ", "forms": [{"form": "[Pb(H₂O)₆]²⁺", "spin": "singlet", "shape": "pentagonal pyramidal", "donors": {"H₂O": 6}, "free_energy_kJ_per_mol": 0}, {"form": "[Pb(H₂O)₅]²⁺", "spin": "singlet", "shape": "square pyramidal", "donors": {"H₂O": 5}, "free_energy_kJ_per_mol": 2}, {"form": "[Pb(H₂O)₇]²⁺", "spin": "singlet", "shape": "pentagonal bipyramidal", "donors": {"H₂O": 7}, "free_energy_kJ_per_mol": 9}]}, "its_clusters_with_outer_waters": [{"hydrogen_bonds_given_to_the_outer_waters": 11, "hydrogen_bonds_taken_from_them": 6, "ωB97M-V_charge_on_them_e": 0.38, "B3LYP-D4_bonds_to_the_centre_Å": {"H₂O": [2.484, 2.65, 2.679, 2.708, 2.711, 2.745]}, "ωB97M-V_chemical_potential_less_that_with_no_outer_waters_kJ_per_mol": 3.3}, {"its_form_in_this_cluster": {"form": "[Pb(H₂O)₅]²⁺", "spin": "singlet", "shape": "square pyramidal", "donors": {"H₂O": 5}}, "hydrogen_bonds_given_to_the_outer_waters": 10, "hydrogen_bonds_taken_from_them": 4, "ωB97M-V_charge_on_them_e": 0.47, "B3LYP-D4_bonds_to_the_centre_Å": {"H₂O": [2.477, 2.546, 2.612, 2.627, 2.678]}, "ωB97M-V_chemical_potential_less_that_with_no_outer_waters_kJ_per_mol": 5.2}]}, {"species": "C₂H₂N₃⁻", "spin": "singlet", "ωB97M-V_most_negative_donor's_charge_e": -0.59, "ωB97M-V_levels_eV": {"highest filled": -8.718, "lowest empty": 1.542}, "ωB97M-V_dipole_D": 2.23, "ωB97M-V_SMD_solvation_energy_kJ_per_mol": -270.0, "CCSD_T1_diagnostic": 0.0133, "B3LYP-D4_zero_point_energy_kJ_per_mol": 122.0, "symmetry_number": 2, "searched": {"relaxations by the learned potential": 132, "constitutions ranked by DFT": 1, "forms that DFT began to relax": 1}, "its_clusters_with_outer_waters": [{"hydrogen_bonds_given_to_the_outer_waters": 0, "hydrogen_bonds_taken_from_them": 5, "ωB97M-V_charge_on_them_e": -0.41, "ωB97M-V_chemical_potential_less_that_with_no_outer_waters_kJ_per_mol": -3.3}, {"hydrogen_bonds_given_to_the_outer_waters": 0, "hydrogen_bonds_taken_from_them": 5, "ωB97M-V_charge_on_them_e": -0.39, "ωB97M-V_chemical_potential_less_that_with_no_outer_waters_kJ_per_mol": -5.6}, {"hydrogen_bonds_given_to_the_outer_waters": 0, "hydrogen_bonds_taken_from_them": 5, "ωB97M-V_charge_on_them_e": -0.4, "ωB97M-V_chemical_potential_less_that_with_no_outer_waters_kJ_per_mol": -9.1}]}, {"species": "[Pb(C₂H₂N₃)(H₂O)₃]⁺", "spin": "singlet", "coordination_number": 4, "shape": "distorted seesaw", "opposite_each_other": ["H₂O and H₂O"], "bonds_to_the_centre": [{"donor": "ring N (like atom 1) of C₂H₂N₃", "B3LYP-D4_lengths_Å": [2.399], "ωB97M-V_bond_orders": [0.45]}, {"donor": "H₂O", "B3LYP-D4_lengths_Å": [2.477, 2.596, 2.61], "ωB97M-V_bond_orders": [0.29, 0.21, 0.21]}], "ωB97M-V_charges_e": {"Pb": 1.33, "C₂H₂N₃": -0.61, "H₂O, on average": 0.09}, "most_positive_proton": {"on": "O", "ωB97M-V_charge_e": 0.426, "B3LYP-D4_bond_length_Å": 0.971}, "ωB97M-V_levels_eV": {"highest filled": -9.641, "lowest empty": 0.494}, "ωB97M-V_dipole_D": 11.05, "ωB97M-V_SMD_solvation_energy_kJ_per_mol": -373.6, "CCSD_T1_diagnostic": 0.0138, "B3LYP-D4_zero_point_energy_kJ_per_mol": 315.7, "symmetry_number": 1, "searched": {"relaxations by the learned potential": 528, "constitutions ranked by DFT": 88, "forms that DFT began to relax": 14}, "other_forms": [{"form": "[Pb(C₂H₂N₃)(H₂O)₄]⁺", "spin": "singlet", "shape": "square pyramidal", "donors": {"ring N (like atom 1) of C₂H₂N₃": 1, "H₂O": 4}, "free_energy_above_it_with_no_outer_waters_kJ_per_mol": {"ωB97M-V": 4.7, "PBE0-D3(BJ)": 4.7, "r²SCAN-D4": 2.5, "LC-ωPBE-D3(BJ)": 7.4}}, {"form": "[Pb(C₂H₃N₃)(OH)(H₂O)]⁺", "spin": "singlet", "shape": "trigonal pyramidal", "donors": {"ring N (like atom 1) of C₂H₃N₃": 1, "OH": 1, "H₂O": 1}, "the_ligands'_movable_protons_are_on": {"ring N (like atom 3)": 1}, "free_energy_above_it_with_no_outer_waters_kJ_per_mol": {"ωB97M-V": 6.9, "PBE0-D3(BJ)": 5.8, "r²SCAN-D4": 7.4, "LC-ωPBE-D3(BJ)": 0.8}}], "B3LYP-D4_harmonic_wavenumbers_cm⁻¹": "43i 42 48 54 75 111 134 137 142 171 175 210 231 249 337 359 427 434 436 558 661 695 888 894 972 1001 1034 1094 1192 1214 1318 1337 1422 1526 1574 1578 1585 2999 3242 3248 3748 3751 3786 3827 3829", "B3LYP-D4_atoms_Å": "Pb 0.000 0.000 0.000; C 2.421 -2.195 -2.979; N 1.999 -3.357 -2.429; C 1.197 -2.936 -1.437; N 1.131 -1.602 -1.382; N 1.922 -1.118 -2.378; H 3.101 -2.130 -3.829; H 0.655 -3.584 -0.747; O 2.376 -0.035 1.046; O -1.568 -0.118 -2.082; O 1.305 1.339 -1.625; H 1.694 0.571 -2.152; H 2.586 0.796 1.504; H -2.085 0.695 -2.204; H 3.072 -0.133 0.375; H -1.071 -0.224 -2.910; H 0.718 1.814 -2.235", "its_clusters_with_outer_waters": [{"its_form_in_this_cluster": {"form": "[Pb(C₂H₂N₃)(H₂O)₄]⁺", "spin": "singlet", "shape": "square pyramidal", "donors": {"ring N (like atom 1) of C₂H₂N₃": 1, "H₂O": 4}}, "hydrogen_bonds_given_to_the_outer_waters": 5, "hydrogen_bonds_taken_from_them": 3, "ωB97M-V_charge_on_them_e": 0.13, "B3LYP-D4_bonds_to_the_centre_Å": {"ring N (like atom 1) of C₂H₂N₃": [2.438], "H₂O": [2.574, 2.605, 2.621, 2.661]}, "ωB97M-V_chemical_potential_less_that_with_no_outer_waters_kJ_per_mol": 3.3}], "the_first_cluster's_B3LYP-D4_atoms_Å": "Pb 0.000 0.000 0.000; C 2.564 -2.898 -2.273; N 2.583 -3.650 -1.153; C 1.777 -2.968 -0.318; N 1.288 -1.870 -0.888; N 1.796 -1.815 -2.155; H 3.108 -3.139 -3.186; H 1.544 -3.266 0.703; O 2.219 0.065 1.303; O -1.851 -1.476 -1.087; O 0.811 0.718 -2.430; H 1.295 -0.122 -2.634; H 2.306 0.973 1.687; H -2.546 -0.856 -1.411; H 2.943 -0.016 0.631; H -1.462 -1.831 -1.916; H 0.008 0.724 -3.007; O 1.869 3.109 -1.818; H 1.506 2.240 -2.132; H 1.750 3.730 -2.552; O 2.344 2.623 2.252; H 1.654 3.044 1.678; H 2.023 2.733 3.159; O -0.396 -1.797 1.867; H -1.245 -1.638 2.310; H 0.272 -1.674 2.560; O -3.645 0.173 -2.380; H -4.208 -0.500 -2.850; H -4.247 0.846 -2.030; O -2.957 -3.730 -3.703; H -2.989 -4.260 -2.891; H -2.110 -3.230 -3.647; O -0.730 -2.102 -3.650; H -0.958 -1.178 -3.903; H 0.187 -2.057 -3.314; O -4.907 -1.795 -3.724; H -5.701 -2.157 -3.300; H -4.241 -2.529 -3.698; O -1.452 0.554 -3.938; H -2.297 0.549 -3.421; H -1.624 1.054 -4.749; O 4.442 2.549 -1.057; H 3.546 2.820 -1.376; H 5.048 2.781 -1.777; O 0.525 3.682 0.505; H 0.961 3.500 -0.364; H -0.283 3.147 0.496; O 4.127 -0.136 -0.654; H 3.630 -0.488 -1.410; H 4.279 0.819 -0.865; O 3.956 -5.989 -0.644; H 3.382 -6.712 -0.935; H 3.440 -5.156 -0.841"}], "run_times": ["a search by a learned potential (OrbMol-v2, with a cheap continuum), with single points by B3LYP-D4 in C-PCM water in PySCF, 4 runs (3 to 25 atoms): 18 to 342 s each on 8 vCPUs (AMD EPYC, Intel Xeon).", "relaxation of the likeliest forms by B3LYP-D4 in C-PCM water, in PySCF, 6 runs (13 to 26 atoms): 138 to 749 s each on 8 vCPUs (AMD EPYC, Intel Xeon).", "a search by a learned potential (OrbMol-v2, with a cheap continuum), with single points and forces by B3LYP-D4 in C-PCM water in PySCF, 3 runs (22 to 26 atoms): 365 to 762 s each on 8 vCPUs (AMD EPYC).", "relaxation of the likeliest forms by B3LYP-D4 in C-PCM water, in PySCF, 2 runs (3 to 7 atoms): 17 to 32 s each on 4 vCPUs (AMD EPYC).", "vibrations by B3LYP-D4 in C-PCM water, in PySCF, 5 runs (3 to 13 atoms): 5 to 364 s each on 4 vCPUs (AMD EPYC, Intel Xeon).", "def2-TZVPD single points in PySCF, in four functionals in SMD water, and in ωB97M-V also in C-PCM and a vacuum, 17 runs (3 to 23 atoms): 11 to 881 s each on 4 vCPUs (AMD EPYC, Intel Xeon).", "vibrations by B3LYP-D4 in C-PCM water, in PySCF, 5 runs (14 to 20 atoms): 125 to 376 s each on 16 vCPUs (AMD EPYC, Intel Xeon).", "a search for forms with more bound waters by a learned potential (OrbMol-v2, with a cheap continuum), with single points by B3LYP-D4 in C-PCM water in PySCF, 2 runs (22 to 26 atoms): 85 to 168 s each on 8 vCPUs (AMD EPYC).", "a search of outer waters by a learned potential (OrbMol-v2, with a cheap continuum), 12 runs (43 to 59 atoms): 512 to 1,205 s each on 32 vCPUs (AMD EPYC, Intel Xeon).", "relaxation with outer waters by B3LYP-D4 in C-PCM water, in PySCF, 12 runs (43 to 59 atoms): 467 to 1,515 s each on 16 vCPUs (AMD EPYC, Intel Xeon).", "def2-TZVPD single points in PySCF, in three functionals in SMD water, 8 runs (43 to 55 atoms): 516 to 1,570 s each on 16 vCPUs (AMD EPYC, Intel Xeon).", "def2-TZVPD single points in PySCF, in three functionals in SMD water, 4 runs (56 to 59 atoms): 743 to 1,185 s each on 32 vCPUs (AMD EPYC, Intel Xeon).", "vibrations with outer waters by B3LYP-D4 in C-PCM water, in PySCF, 9 runs (43 to 55 atoms): 1,155 to 3,621 s each on 32 vCPUs (AMD EPYC)."]}